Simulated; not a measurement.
{"formula": "Mn3B7O13Br", "space_group": "F-43c", "property": "magnetic ground state among collinear orders", "method": {"name": "r²SCAN+U (U = 1.7 eV on Mn)", "program": "dft", "known_error": "On oxides and halides with a U in our tests, it told rightly whether a magnet has a net moment or is an antiferromagnet in 158 of 184, missed measured ordered moments by 0.3 μB on average, and gave an order to 10 of 11 that really have none. Its competing phases and elements may have used any of our builds. Put on one zero, their energies agreed within 0.13 meV per atom in nine of ten, but about one magnetic run in fifty ended in another state."}, "notes": ["The moments are spins alone, and a site's is that within a sphere whose radius is about 0.4 of its atom's shortest bond.", "A real form can lie above another if it is made at high pressure or temperature. DFT can also misrank two forms, as r²SCAN puts rutile above anatase, and hcp Co above bcc.", "In our tests on oxides of divalent Mn or Ni, the gap in r²SCAN with a U was mostly too narrow, by up to 1.8 eV."], "caution": "Some of these results are doubtful; see the notes after them.", "structure": {"cell": {"a": 12.272}, "sites": [["Mn", "24c", 0, 0.25, 0.25], ["B", "24d", 0.25, 0, 0], ["B", "32e", 0.0796, 0.0796, 0.0796], ["O", "8a", 0, 0, 0], ["O", "96h", 0.0219, 0.0943, 0.1799], ["Br", "8b", 0.25, 0.25, 0.25]], "relaxed_in": "r²SCAN+U (U = 1.7 eV on Mn)", "starting_structure": "a calculated one from the Materials Project"}, "values": {"magnetic_order": "antiferromagnetic", "kind_of_order_is_decided_in_this_method": true, "net_moment_μB_per_formula_unit": 0.0, "site_moments_μB": {"Mn": [4.21, -4.21]}, "list_of_orders": [{"order": "the ground state's order (spins opposed in half of the Mn–Mn pairs at 4.34 Å, all of the other Mn–Mn pairs at 6.14 Å and all of the bridged Mn–Mn pairs at 6.14 Å)", "energy_meV_per_magnetic_atom": -7.6}, {"order": "spins opposed in half of the Mn–Mn pairs at 4.34 Å, 2/3 of the other Mn–Mn pairs at 6.14 Å and 2/3 of the bridged Mn–Mn pairs at 6.14 Å", "energy_meV_per_magnetic_atom": -5.0}, {"order": "spins opposed in 1/4 of the Mn–Mn pairs at 4.34 Å, half of the other Mn–Mn pairs at 6.14 Å and half of the bridged Mn–Mn pairs at 6.14 Å", "energy_meV_per_magnetic_atom": -3.9}, {"order": "parallel spins", "energy_meV_per_magnetic_atom": 0}]}, "ground_state": {"method": "r²SCAN+U", "program": "dft", "energy_above_hull_meV_per_atom": 8}, "notes_on_the_results": {"notes": ["By their coarse meshes of k-points, the list's energies can be several meV off.", "The crystal lies 8 meV per atom above another structure of this formula, one from the Materials Project in space group Pca2_1.", "Spins are opposed in half of the Mn–Mn pairs at 4.34 Å and in all at 6.14 Å. The spins form alternating (111) layers, 3.5 Å apart. The pairs that Br bridges at over 140° are Mn–Br–Mn at 6.14 Å (180°), all opposed.", "This is the lowest state found from nine collinear starts. The list's distances and energies, per Mn, are from rougher runs with fewer k-points, on the structure relaxed from parallel spins. With the two compared states relaxed and with the full k-points, this state lies 7.7 meV per Mn below parallel spins. The list leaves out further states, from −2.4 up."]}}